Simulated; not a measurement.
{"formula": "Cs6I3Br2F", "space_group": "C2/m", "property": "electric field gradients and quadrupole couplings", "method": {"name": "r²SCAN+rVV10", "program": "dft", "known_error": "In our tests on 74 crystals, 83 quadrupole couplings of various elements lay typically 10% from the measured ones, and within 25% four times in five, though small ones can be far off."}, "notes": ["The gradients are for atoms at rest. Vzz is the tensor's principal value of largest size. A coupling is the size of eQVzz/h, for the isotope's tabulated quadrupole moment Q (Stone, IAEA, INDC(NDS)-0833, 2021). A site's number counts its element's sites in the structure's order.", "Spin–orbit coupling is left out, which can move the gradients at and beside I. In our tests it moved some heavy elements' by next to nothing, and Bi's in Bi₂Se₃ by over half.", "The remaining notes are on the crystal's structure and ground state.", "The gap of a halide in r²SCAN+rVV10 is typically 25 to 35% too narrow, by our tests.", "With spin–orbit coupling a gap in r²SCAN+rVV10 is usually too narrow, so it needn't be nearer the real one than the gap without."], "caution": "Some of these results are doubtful; see the notes after them.", "structure": {"cell": {"a": 8.826, "b": 15.203, "c": 8.838, "beta": 109.48}, "sites": [["Cs", "4i", 0.275, 0, 0.7237], ["Cs", "8j", 0.2163, 0.3511, 0.7072], ["I", "2a", 0, 0, 0], ["I", "4g", 0, 0.3177, 0], ["Br", "4h", 0, 0.163, 0.5], ["F", "2d", 0, 0.5, 0.5]], "relaxed_in": "r²SCAN+rVV10", "starting_structure": "a calculated one from the Alexandria database"}, "values": {"sites": {"Cs1": {"Vzz_1e21_V_per_m2": 2.23, "asymmetry": 0.56, "isotope": "133Cs", "quadrupole_coupling_size_MHz": 0.185, "highest_NQR_line_MHz": 0.038}, "Cs2": {"Vzz_1e21_V_per_m2": -1.06, "asymmetry": 0.23, "isotope": "133Cs", "quadrupole_coupling_size_MHz": 0.088, "highest_NQR_line_MHz": 0.019}, "I1": {"Vzz_1e21_V_per_m2": -5.79, "asymmetry": 0.25, "isotope": "127I", "quadrupole_coupling_size_MHz": 96.4, "highest_NQR_line_MHz": 28.5}, "I2": {"Vzz_1e21_V_per_m2": -3.8, "asymmetry": 0.83, "isotope": "127I", "quadrupole_coupling_size_MHz": 63.2, "highest_NQR_line_MHz": 17.2}, "Br": {"Vzz_1e21_V_per_m2": -2.14, "asymmetry": 0.06, "Vzz_axis": "at 57° to its shortest bond (to Cs)", "isotope": "79Br", "quadrupole_coupling_size_MHz": 16.0, "highest_NQR_line_MHz": 8.0}, "F": {"Vzz_1e21_V_per_m2": 0.39, "asymmetry": 0.21}}}, "ground_state": {"method": "r²SCAN+rVV10", "program": "dft", "energy_above_hull_meV_per_atom": 74, "magnetic_order": "none"}, "notes_on_the_results": {"notes": ["By Löwdin's projections, Br's p orbital along the axis of Vzz holds 1.83 electrons, and the two across it 1.80 each on average. These counts move charge from anions to cations, so they compare only between sites with like neighbours, and to about 0.03 electron. In our tests an imbalance of under 0.2 electron followed the gradient poorly.", "Where the asymmetry is near 1, Vzz's sign and axis say little."]}, "run_times": {"this_property": ["r²SCAN+rVV10 single point with electric field gradients (12 atoms, 84 k-points): 22 s on 16 vCPUs (Intel Xeon).", "r²SCAN+rVV10 single point (12 atoms, 84 k-points): 17 s on 16 vCPUs (Intel Xeon).", "Together these used 10 vCPU-minutes."]}}